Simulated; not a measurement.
{"series": "C on the Si site of 4H-SiC in a stack of Al₂O₃ on 4H-SiC(0001), by its depth at interface 2, the C face, (000-1), of 4H-SiC under Al₂O₃", "what_changes": "its depth, and with it the local bonds and strain, and the potential of any built-in field, which in a glass is an accident of this small cell", "about": "These values are gathered from the members' own records, and the series may have further members that aren't given here. A pair of members is compared in the methods that have both. The methods disagree on it if two put it in opposite orders, each by more than any stated margin, and it's otherwise too close to tell if one is within that margin. Signs are counted likewise. A percentage is null where the mean size is within the margin. Agreement between methods doesn't show that they're right.", "quantities": [{"quantity": "the level +1/0, in eV over the valence edge of 4H-SiC", "methods_and_checks": ["Plane-wave PAW DFT, with waves that fade out about a cutoff of 510 eV and end at 561, the one k-point (¼, ¼, ¼) and 0.01 eV of Gaussian smearing. The meta-GGA r²SCAN and the screened hybrid HSE06 each relaxed all the atoms, at a fixed lattice. Each cell is a periodic stack of 200 to 350 atoms or so, and a charge's images are corrected for in a model of layered dielectrics. Each charge has the lowest form that a search found near that site with the charge kept at the defect. Where a level lies outside the stack's gap, one of its charges is only metastable, and may lie several eV over a form that gives its carrier to the bands. A layer's band edges are calculated apart, in the same functional on a k-mesh, and lined up by the potential at its inner atoms. They are the bulk material's, and lack a thin layer's confinement, though a monolayer's are those of the lone sheet. A crystal's have r²SCAN's shift from spin–orbit coupling, which nothing else has, and a glass's lie in the tails of its bands. Against 10 measured levels of dangling bonds at Si and SiC under SiO₂, HSE06 was 0.58 eV off on average (28% of the gap). That failed our check, as it did no better between like cases than predicting no change. On Si its +1/0 levels were on average 0.31 eV too low (28%), and its 0/−1 levels 0.13 eV too high (12%). On SiC those of a C adatom over a second-layer C, which may not be the measured centre, were 2.01 eV too high (62%). On the hollow site, which was tried afterwards, its +1/0 level was 0.43 eV too low (13%), and its 0/−1 level 0.92 eV too high (28%). Against 46 measured levels of main-group defects in bulk crystals, placed in the middle of such stacks' channels, HSE06 gave a value for 43, and was 0.13 eV off on average (7% of the gap). That missed our marks, but beat predicting no change between like cases. Against 24 measured levels of transition metals placed likewise, HSE06 was 0.18 eV off on average (13% of the gap). That passed our check. Against 9 measured levels in insulators, which are less surely assigned, HSE06 gave a value for 7, and was 0.54 eV off on average (8% of the insulator's calculated gap), mostly too low. That missed our marks, but beat predicting no change between like cases. Against 36 measured valence offsets at insulators, HSE06 was 0.73 eV off on average (36% of their size), mostly too low. That missed our marks, but beat predicting no change between like cases. HSE06's isotropic hyperfine couplings were a median of 22% from 9 measured ones. That missed our marks, but beat predicting no change between like cases. On Al₂O₃ on 4H-SiC(0001): The disorder of so small a cell leaves a built-in field of about 0.9 V/nm in the film, in HSE06, which shifts its levels with depth."], "members": [{"member": "0.6 Å into the 4H-SiC from interface 2, the C face, (000-1), of 4H-SiC under Al₂O₃ (at Si23, which was bonded to four C)", "note": "In HSE06 these two charges are never the lowest together. In HSE06 these atoms have left their sites in the clean stack, by up to 2.4 Å: in charge +2, +1 and 0, C7; in charge −1, O170 and O282; in charge −2, Al270 and O282. The energies and levels of such a charge include that rearrangement. In charge 0 and −1 the atoms ended in different forms in HSE06 and r²SCAN, so part of their difference is one of structure. In HSE06's charge −1 the stack has rebonded well beyond the defect, and an atom over 5 Å away has moved by over 1 Å. Its energy and levels include that rearrangement. A cell of twice the area moves HSE06's energy of charge −2 by +0.18 eV, so the values aren't converged to better than that.", "HSE06": 1.74, "HISS": 2.09, "TASK": 1.52, "r²SCAN": 1.42}, {"member": "3.5 Å into the 4H-SiC from interface 2, the C face, (000-1), of 4H-SiC under Al₂O₃ (at Si54, which was bonded to four C)", "note": "In HSE06's charge −1 and −2 the stack has rebonded well beyond the defect, and an atom over 5 Å away has moved by over 1 Å. Its energy and levels include that rearrangement. A cell of twice the area moves HSE06's energy of charge −1 by -0.16 eV and −2 by -0.24 eV, so the values aren't converged to better than that.", "HSE06": -0.33, "HISS": -0.02, "TASK": -0.59, "r²SCAN": -0.5}], "agreement": {"margin": 0.05, "HISS against HSE06": {"on_each_member's_sign": {"agree": 1, "disagree": 0, "too_close_to_tell": 1}, "on_each_pair's_order": {"agree": 1, "disagree": 0}, "mean_difference": 0.33, "mean_absolute_difference_as_percent_of_the_mean_size": 31.9, "mean_absolute_difference_in_changes_between_members_as_percent_of_their_mean_size": 1.9}, "TASK against HSE06": {"on_each_member's_sign": {"agree": 2, "disagree": 0}, "on_each_pair's_order": {"agree": 1, "disagree": 0}, "mean_difference": -0.24, "mean_absolute_difference_as_percent_of_the_mean_size": 23.2, "mean_absolute_difference_in_changes_between_members_as_percent_of_their_mean_size": 1.9}, "r²SCAN against HSE06": {"on_each_member's_sign": {"agree": 2, "disagree": 0}, "on_each_pair's_order": {"agree": 1, "disagree": 0}, "mean_difference": -0.245, "mean_absolute_difference_as_percent_of_the_mean_size": 23.7, "mean_absolute_difference_in_changes_between_members_as_percent_of_their_mean_size": 7.2}}}, {"quantity": "the formation energy of charge +1, in eV, with atoms exchanged with their elements and the Fermi level at the valence edge of 4H-SiC", "methods_and_checks": ["Plane-wave PAW DFT, with waves that fade out about a cutoff of 510 eV and end at 561, the one k-point (¼, ¼, ¼) and 0.01 eV of Gaussian smearing. The meta-GGA r²SCAN and the screened hybrid HSE06 each relaxed all the atoms, at a fixed lattice. Each cell is a periodic stack of 200 to 350 atoms or so, and a charge's images are corrected for in a model of layered dielectrics. Each charge has the lowest form that a search found near that site with the charge kept at the defect. Where a level lies outside the stack's gap, one of its charges is only metastable, and may lie several eV over a form that gives its carrier to the bands. A layer's band edges are calculated apart, in the same functional on a k-mesh, and lined up by the potential at its inner atoms. They are the bulk material's, and lack a thin layer's confinement, though a monolayer's are those of the lone sheet. A crystal's have r²SCAN's shift from spin–orbit coupling, which nothing else has, and a glass's lie in the tails of its bands. Against 10 measured levels of dangling bonds at Si and SiC under SiO₂, HSE06 was 0.58 eV off on average (28% of the gap). That failed our check, as it did no better between like cases than predicting no change. On Si its +1/0 levels were on average 0.31 eV too low (28%), and its 0/−1 levels 0.13 eV too high (12%). On SiC those of a C adatom over a second-layer C, which may not be the measured centre, were 2.01 eV too high (62%). On the hollow site, which was tried afterwards, its +1/0 level was 0.43 eV too low (13%), and its 0/−1 level 0.92 eV too high (28%). Against 46 measured levels of main-group defects in bulk crystals, placed in the middle of such stacks' channels, HSE06 gave a value for 43, and was 0.13 eV off on average (7% of the gap). That missed our marks, but beat predicting no change between like cases. Against 24 measured levels of transition metals placed likewise, HSE06 was 0.18 eV off on average (13% of the gap). That passed our check. Against 9 measured levels in insulators, which are less surely assigned, HSE06 gave a value for 7, and was 0.54 eV off on average (8% of the insulator's calculated gap), mostly too low. That missed our marks, but beat predicting no change between like cases. Against 36 measured valence offsets at insulators, HSE06 was 0.73 eV off on average (36% of their size), mostly too low. That missed our marks, but beat predicting no change between like cases. HSE06's isotropic hyperfine couplings were a median of 22% from 9 measured ones. That missed our marks, but beat predicting no change between like cases. On Al₂O₃ on 4H-SiC(0001): The disorder of so small a cell leaves a built-in field of about 0.9 V/nm in the film, in HSE06, which shifts its levels with depth."], "members": [{"member": "0.6 Å into the 4H-SiC from interface 2, the C face, (000-1), of 4H-SiC under Al₂O₃ (at Si23, which was bonded to four C)", "note": "In HSE06 these atoms have left their sites in the clean stack, by up to 2.4 Å: in charge +2, +1 and 0, C7; in charge −1, O170 and O282; in charge −2, Al270 and O282. The energies and levels of such a charge include that rearrangement. In charge 0 and −1 the atoms ended in different forms in HSE06 and r²SCAN, so part of their difference is one of structure. In HSE06's charge −1 the stack has rebonded well beyond the defect, and an atom over 5 Å away has moved by over 1 Å. Its energy and levels include that rearrangement. A cell of twice the area moves HSE06's energy of charge −2 by +0.18 eV, so the values aren't converged to better than that.", "HSE06": 2.4, "HISS": 2.31, "r²SCAN": 2.79}, {"member": "3.5 Å into the 4H-SiC from interface 2, the C face, (000-1), of 4H-SiC under Al₂O₃ (at Si54, which was bonded to four C)", "note": "In HSE06's charge −1 and −2 the stack has rebonded well beyond the defect, and an atom over 5 Å away has moved by over 1 Å. Its energy and levels include that rearrangement. A cell of twice the area moves HSE06's energy of charge −1 by -0.16 eV and −2 by -0.24 eV, so the values aren't converged to better than that.", "HSE06": 4.47, "HISS": 4.53, "r²SCAN": 4.66}], "agreement": {"margin": 0.05, "all methods": {"on_each_member's_sign": {"agree": 2, "disagree": 0}, "on_each_pair's_order": {"agree": 1, "disagree": 0}}, "HISS against HSE06": {"on_each_member's_sign": {"agree": 2, "disagree": 0}, "on_each_pair's_order": {"agree": 1, "disagree": 0}, "mean_difference": -0.015, "mean_absolute_difference_as_percent_of_the_mean_size": 2.2, "mean_absolute_difference_in_changes_between_members_as_percent_of_their_mean_size": 7.2}, "r²SCAN against HSE06": {"on_each_member's_sign": {"agree": 2, "disagree": 0}, "on_each_pair's_order": {"agree": 1, "disagree": 0}, "mean_difference": 0.29, "mean_absolute_difference_as_percent_of_the_mean_size": 8.4, "mean_absolute_difference_in_changes_between_members_as_percent_of_their_mean_size": 9.7}}}, {"quantity": "the formation energy of charge 0, in eV, with atoms exchanged with their elements", "methods_and_checks": ["Plane-wave PAW DFT, with waves that fade out about a cutoff of 510 eV and end at 561, the one k-point (¼, ¼, ¼) and 0.01 eV of Gaussian smearing. The meta-GGA r²SCAN and the screened hybrid HSE06 each relaxed all the atoms, at a fixed lattice. Each cell is a periodic stack of 200 to 350 atoms or so, and a charge's images are corrected for in a model of layered dielectrics. Each charge has the lowest form that a search found near that site with the charge kept at the defect. Where a level lies outside the stack's gap, one of its charges is only metastable, and may lie several eV over a form that gives its carrier to the bands. A layer's band edges are calculated apart, in the same functional on a k-mesh, and lined up by the potential at its inner atoms. They are the bulk material's, and lack a thin layer's confinement, though a monolayer's are those of the lone sheet. A crystal's have r²SCAN's shift from spin–orbit coupling, which nothing else has, and a glass's lie in the tails of its bands. Against 10 measured levels of dangling bonds at Si and SiC under SiO₂, HSE06 was 0.58 eV off on average (28% of the gap). That failed our check, as it did no better between like cases than predicting no change. On Si its +1/0 levels were on average 0.31 eV too low (28%), and its 0/−1 levels 0.13 eV too high (12%). On SiC those of a C adatom over a second-layer C, which may not be the measured centre, were 2.01 eV too high (62%). On the hollow site, which was tried afterwards, its +1/0 level was 0.43 eV too low (13%), and its 0/−1 level 0.92 eV too high (28%). Against 46 measured levels of main-group defects in bulk crystals, placed in the middle of such stacks' channels, HSE06 gave a value for 43, and was 0.13 eV off on average (7% of the gap). That missed our marks, but beat predicting no change between like cases. Against 24 measured levels of transition metals placed likewise, HSE06 was 0.18 eV off on average (13% of the gap). That passed our check. Against 9 measured levels in insulators, which are less surely assigned, HSE06 gave a value for 7, and was 0.54 eV off on average (8% of the insulator's calculated gap), mostly too low. That missed our marks, but beat predicting no change between like cases. Against 36 measured valence offsets at insulators, HSE06 was 0.73 eV off on average (36% of their size), mostly too low. That missed our marks, but beat predicting no change between like cases. HSE06's isotropic hyperfine couplings were a median of 22% from 9 measured ones. That missed our marks, but beat predicting no change between like cases. On Al₂O₃ on 4H-SiC(0001): The disorder of so small a cell leaves a built-in field of about 0.9 V/nm in the film, in HSE06, which shifts its levels with depth."], "members": [{"member": "0.6 Å into the 4H-SiC from interface 2, the C face, (000-1), of 4H-SiC under Al₂O₃ (at Si23, which was bonded to four C)", "note": "In HSE06 these atoms have left their sites in the clean stack, by up to 2.4 Å: in charge +2, +1 and 0, C7; in charge −1, O170 and O282; in charge −2, Al270 and O282. The energies and levels of such a charge include that rearrangement. In charge 0 and −1 the atoms ended in different forms in HSE06 and r²SCAN, so part of their difference is one of structure. In HSE06's charge −1 the stack has rebonded well beyond the defect, and an atom over 5 Å away has moved by over 1 Å. Its energy and levels include that rearrangement. A cell of twice the area moves HSE06's energy of charge −2 by +0.18 eV, so the values aren't converged to better than that.", "HSE06": 4.14, "HISS": 4.4, "r²SCAN": 4.21}, {"member": "3.5 Å into the 4H-SiC from interface 2, the C face, (000-1), of 4H-SiC under Al₂O₃ (at Si54, which was bonded to four C)", "note": "In HSE06's charge −1 and −2 the stack has rebonded well beyond the defect, and an atom over 5 Å away has moved by over 1 Å. Its energy and levels include that rearrangement. A cell of twice the area moves HSE06's energy of charge −1 by -0.16 eV and −2 by -0.24 eV, so the values aren't converged to better than that.", "HSE06": 4.14, "HISS": 4.51, "r²SCAN": 4.16}, {"member": "4.2 Å into the 4H-SiC from interface 1, the Si face, (0001), of 4H-SiC under Al₂O₃ (at Si83, which was bonded to four C)", "HSE06": 3.81, "HISS": 4.18, "r²SCAN": 3.85}], "agreement": {"margin": 0.05, "all methods": {"on_each_member's_sign": {"agree": 3, "disagree": 0}, "on_each_pair's_order": {"agree": 2, "disagree": 0, "too_close_to_tell": 1}}, "HISS against HSE06": {"on_each_member's_sign": {"agree": 3, "disagree": 0}, "on_each_pair's_order": {"agree": 2, "disagree": 0, "too_close_to_tell": 1}, "mean_difference": 0.333, "mean_absolute_difference_as_percent_of_the_mean_size": 8.3, "mean_absolute_difference_in_changes_between_members_as_percent_of_their_mean_size": 33.3}, "r²SCAN against HSE06": {"on_each_member's_sign": {"agree": 3, "disagree": 0}, "on_each_pair's_order": {"agree": 2, "disagree": 0, "too_close_to_tell": 1}, "mean_difference": 0.0433, "mean_absolute_difference_as_percent_of_the_mean_size": 1.1, "mean_absolute_difference_in_changes_between_members_as_percent_of_their_mean_size": 15.2}}}]}